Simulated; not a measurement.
{"material": "HfO2 with Ca on 6.25% of the cation sites and compensating vacancies on 3.12% of the O sites, stress-free", "series": ["Fluorite oxides with 2 Ca on cation sites and 2 anion vacancies, in a cell of 32 formula units, stress-free: the host changes", "HfO2 with 2 X on cation sites and 2 anion vacancies, in a cell of 32 formula units, stress-free: the element X changes", "HfO2 with n Ca on cation sites and n anion vacancies, in a cell of 32 formula units, stress-free: the number n changes"], "method": "Plane-wave PAW DFT in our DFT code, with static nuclei, in a neutral periodic cell of 32 formula units, Hf30Ca2O62. Structures were searched with the learned potential PET-MAD, which also proposed the steps, and relaxed on r²SCAN+rVV10's forces at the k-point (¼, ¼, ¼). Values in r²SCAN, PBEsol and LDA are each relaxed again in that functional, on its own lattice, and HSE06's are single points on the r²SCAN+rVV10 structures. Energies, gaps and charges are taken on four k-points that include Γ, after a search for lower electronic states, which also tries spin in the main method, and in the others if the gap is narrow. A gap is between the last filled and the first empty level there, a defect's included. The smooth cutoff is centred at 570 eV, or 510 eV in HSE06. The cell's edges are free and its angles held. The polar phase's long axis is a, its polar and spacer layers alternate along b, and its polar axis is c. Space groups are those of the pure oxides. The starting state was tested for a plateau by relaxing its atoms further, towards 0.001 eV/Å, and then its cell if they moved, and any fall of over 0.5 meV per formula unit was kept. The reversed states and any minimum on a route weren't tested so. The cations are in one fixed quasi-random arrangement. Coordinations are Hoppe's effective ones, with their weighted bond lengths. The dopants' and vacancies' sites aren't searched again in the reversed state, so it can differ in energy. Uniform reversal is a climbing elastic band on which the rows of anions along c are held in step, as is the ions' net shift along a and b. The atoms are otherwise free. A barrier is its top over the starting state. That top wasn't tested for a second unstable direction, so a lower way may lie beside it. The polarisation is half the charge that a reversal moves along c, by Berry phases. Those phases, and the images' and the reversed state's energies, are at (¼, ¼, ¼). The steepest slope is the field along c at which the band's own path would run downhill throughout. Nothing is relaxed in a field, so it only estimates the intrinsic coercive field. Real films switch by nuclei and moving walls, at lower fields. The free path holds no atoms, and its barrier depends on the cell's size. It was searched with PET-MAD, on which its way between the saddles rests. The other methods have only the saddle that is highest in the main one.", "known_errors": ["The checks against measurements give mean differences, for r²SCAN+rVV10 unless another method is named. Our marks were set beforehand. A value's is in brackets, and changes between compositions or stresses have to be within 50% of their size, with 80% going the right way.", "The polarisation by the tetragonal route, against spontaneous ones inferred from Y-doped HfO2 films: 12% off on 3 values (mark 20%). This met our marks.", "That polarisation, against √3 times the remanent one of (111) HfO2 films with Ce, Y or Zr: 2.1 times as large on 5 values (mark 20%); the changes are 46% off; 2 of 2 go the right way. This missed our marks. A remanent value counts only the part of a film that is polar and switches.", "The steepest slope of a uniform reversal's energy against its polarisation, on the route where it's least, against the coercive fields along c of (111) HfO2 films with Ce, Y or Zr: 7.7 times as large on 5 values (mark 50%). This missed our marks. Films switch by nuclei and moving walls.", "Barriers have no measured values. Other dopants weren't checked, nor the effects of vacancies or strain.", "VASP's r²SCAN+rVV10 differs by 4% on 22 barriers (of 74 meV per formula unit on average).", "In undoped crystals, on 24 barriers (of 106 meV per formula unit on average), the differences from the RPA are 5% for r²SCAN+rVV10, 7% for r²SCAN, 5% for PBEsol, 9% for LDA and 12% for HSE06.", "The free path is searched twice, the second time harder, and the lower sound one is kept. ", "Our DFT code warns that the Berry phases' mesh is coarse, but 2×2×4 k-points changed 15 polarisations by 0.3% at most.", "Another quasi-random arrangement of the dopants changed 48 uniform barriers by 11% on average, and 37 meV per formula unit at most."], "doubts": ["Some of these results are doubtful; see the notes after them."], "starting_state": {"r²SCAN+rVV10": {"a_b_c_A": [5.241, 5.023, 5.085], "volume_per_cation_site_A3": 33.46, "by_element": {"Ca": {"coordination": 5.9, "bond_A": 2.303, "bader_charge_e": 1.58}, "Hf": {"coordination": 6.6, "bond_A": 2.124, "bader_charge_e": 2.72}, "O": {"coordination": 3.4, "bond_A": 2.128, "bader_charge_e": -1.37}}, "mean_anion_shifts_from_fluorite_A": {"tetragonal_along_a": 0.336, "polar_along_c": 0.267, "antipolar_along_c": 0.269}}, "gap_eV": {"r²SCAN+rVV10": 4.0, "HSE06": 5.15}}, "uniform_reversal": {"by the tetragonal structure": {"motion": "The threefold oxygens go back through their fluorite sites, and the same layers end polar.", "barrier_meV_per_formula_unit": {"r²SCAN+rVV10": 57.9, "r²SCAN": 56.0, "PBEsol": 53.2, "LDA": 54.0, "HSE06": 51.4}, "polarisation_uC_per_cm2": {"r²SCAN+rVV10": 44.6, "r²SCAN": 43.3, "PBEsol": 45.1, "LDA": 47.1}, "steepest_slope_as_a_field_there_and_back_MV_per_cm": {"r²SCAN+rVV10": [15.7, 10.1], "r²SCAN": [15.2, 9.4], "PBEsol": [14.7, 9.7], "LDA": [14.6, 9.8]}, "reversed_state's_energy_meV_per_formula_unit": {"r²SCAN+rVV10": 41.9, "r²SCAN": 40.1, "PBEsol": 37.1, "LDA": 38.3}, "r²SCAN+rVV10": {"tetragonal_minimum": "a distorted one, in which only 22% of the Hf and Zr that could have eight bonds keep them", "anions'_mean_travel_against_the_cations_A": 0.495, "effective_charge_of_an_anion_over_that_travel_e": -1.94, "images": {"charge_switched_uC_per_cm2": [0.0, 6.0, 13.9, 23.6, 30.4, 38.4, 45.4, 51.7, 59.3, 67.1, 74.3, 82.8, 89.2], "energy_meV_per_formula_unit": [0.0, 12.5, 35.5, 43.8, 39.1, 26.3, 15.0, 23.9, 40.1, 53.9, 57.9, 50.5, 41.9], "largest_force_left_eV_per_A": 0.06}}, "top": {"r²SCAN+rVV10": {"a_b_c_A": [5.206, 5.069, 5.087], "volume_per_cation_site_A3": 33.57, "by_element": {"Ca": {"coordination": 6.1, "bond_A": 2.289, "bader_charge_e": 1.58}, "Hf": {"coordination": 6.4, "bond_A": 2.122, "bader_charge_e": 2.73}, "O": {"coordination": 3.3, "bond_A": 2.128, "bader_charge_e": -1.37}}, "mean_anion_shifts_from_fluorite_A": {"tetragonal_along_a": 0.279, "polar_along_c": -0.14, "antipolar_along_c": -0.138}}, "gap_eV": {"r²SCAN+rVV10": 4.28, "HSE06": 5.42}}}, "with the layers changing roles": {"motion": "The spacer layers turn polar as the polar ones turn into spacers. Halfway is the Pbcn structure, or the tetragonal one where the antipolar shift vanishes.", "barrier_meV_per_formula_unit": {"r²SCAN+rVV10": 67.6, "r²SCAN": 66.8, "PBEsol": 63.9, "LDA": 63.5, "HSE06": 62.5}, "polarisation_uC_per_cm2": {"r²SCAN+rVV10": 46.8, "r²SCAN": 44.9, "PBEsol": 47.0, "LDA": 49.3}, "steepest_slope_as_a_field_there_and_back_MV_per_cm": {"r²SCAN": [11.1, 6.2], "PBEsol": [10.5, 5.1]}, "reversed_state's_energy_meV_per_formula_unit": {"r²SCAN+rVV10": 44.2, "r²SCAN": 43.1, "PBEsol": 44.6, "LDA": 48.1}, "no_field": "In r²SCAN+rVV10 and LDA the band takes another way, or is too irregular for one.", "antipolar_shift_near_halfway_A": {"r²SCAN+rVV10": 0.06, "r²SCAN": 0.06, "PBEsol": 0.05, "LDA": 0.05}, "r²SCAN+rVV10": {"anions'_mean_travel_against_the_cations_A": 0.516, "effective_charge_of_an_anion_over_that_travel_e": -1.96, "images": {"charge_switched_uC_per_cm2": [0.0, 2.6, 6.2, 11.4, 17.0, 24.8, 34.0, 51.6, 67.0, 63.0, 66.2, 74.9, 82.2, 88.1, 93.6], "energy_meV_per_formula_unit": [0.0, 1.6, 7.4, 19.0, 31.2, 41.8, 47.3, 55.5, 67.6, 66.9, 67.6, 62.9, 54.3, 47.6, 44.2], "largest_force_left_eV_per_A": 0.06}}, "top": {"r²SCAN+rVV10": {"a_b_c_A": [5.198, 5.074, 5.078], "volume_per_cation_site_A3": 33.48, "by_element": {"Ca": {"coordination": 6.3, "bond_A": 2.313, "bader_charge_e": 1.58}, "Hf": {"coordination": 6.3, "bond_A": 2.122, "bader_charge_e": 2.73}, "O": {"coordination": 3.3, "bond_A": 2.13, "bader_charge_e": -1.37}}, "mean_anion_shifts_from_fluorite_A": {"tetragonal_along_a": 0.279, "polar_along_c": -0.092, "antipolar_along_c": 0.124}}, "gap_eV": {"r²SCAN+rVV10": 4.27, "HSE06": 5.4}}}, "across the cation planes": {"motion": "The threefold oxygens go on through a plane of cations, by the Pbcm structure. That moves charge the opposite way to the other two routes.", "barrier_meV_per_formula_unit": {"r²SCAN+rVV10": 154.9, "r²SCAN": 164.2, "PBEsol": 154.2, "LDA": 153.7, "HSE06": 178.7}, "polarisation_uC_per_cm2": {"r²SCAN+rVV10": 64.8, "r²SCAN": 65.6, "PBEsol": 64.5, "LDA": 64.4}, "steepest_slope_as_a_field_there_and_back_MV_per_cm": {"r²SCAN+rVV10": [19.2, 19.2], "r²SCAN": [19.9, 19.9], "PBEsol": [19.4, 19.4], "LDA": [20.0, 20.0]}, "reversed_state's_energy_meV_per_formula_unit": {"r²SCAN+rVV10": 0.0, "r²SCAN": 0.0, "PBEsol": 0.0, "LDA": 0.0}, "r²SCAN+rVV10": {"anions'_mean_travel_against_the_cations_A": 0.697, "effective_charge_of_an_anion_over_that_travel_e": -2.0, "images": {"charge_switched_uC_per_cm2": [0.0, 7.2, 17.0, 30.0, 46.3, 64.7, 83.2, 99.6, 112.6, 122.4, 129.6], "energy_meV_per_formula_unit": [0.0, 8.7, 42.9, 92.6, 137.4, 154.8, 137.3, 92.3, 42.4, 8.4, 0.0], "largest_force_left_eV_per_A": 0.04}}, "top": {"r²SCAN+rVV10": {"a_b_c_A": [5.275, 4.977, 5.01], "volume_per_cation_site_A3": 32.88, "by_element": {"Ca": {"coordination": 5.3, "bond_A": 2.298, "bader_charge_e": 1.59}, "Hf": {"coordination": 6.1, "bond_A": 2.11, "bader_charge_e": 2.71}, "O": {"coordination": 3.1, "bond_A": 2.105, "bader_charge_e": -1.36}}, "mean_anion_shifts_from_fluorite_A": {"tetragonal_along_a": 0.337, "polar_along_c": 0.606, "antipolar_along_c": 0.606}}, "gap_eV": {"r²SCAN+rVV10": 3.87, "HSE06": 4.94}}}}, "easiest_uniform_route": {"r²SCAN+rVV10": "by the tetragonal structure", "r²SCAN": "by the tetragonal structure", "PBEsol": "by the tetragonal structure", "LDA": "by the tetragonal structure", "HSE06": "by the tetragonal structure"}, "lowest_free_path_found": {"search": "PET-MAD relaxed 14 paths, towards 3 reversed states. The one that was kept, by its r²SCAN+rVV10 top, began as the route across the cation planes, taken by single rows of oxygen. It has 8 high summits in PET-MAD, of which r²SCAN+rVV10 refined 5.", "barrier_meV_per_formula_unit": {"r²SCAN+rVV10": 26.6, "r²SCAN": 31.5, "PBEsol": 28.0, "LDA": 26.5, "HSE06": 36.7}, "PET-MAD": {"deepest_well_on_the_way_under_both_polar_states_meV_per_formula_unit": 12}, "r²SCAN+rVV10": {"barrier_eV_per_cell": 0.85, "barrier_over_the_lowest_uniform_one": 0.46, "rows_of_oxygen_at_the_top": {"under a fifth of the way": 4, "on their way": 2, "over four fifths of the way": 2}}, "top": {"r²SCAN+rVV10": {"a_b_c_A": [5.227, 4.989, 5.084], "volume_per_cation_site_A3": 33.14, "by_element": {"Ca": {"coordination": 5.7, "bond_A": 2.302, "bader_charge_e": 1.58}, "Hf": {"coordination": 6.6, "bond_A": 2.124, "bader_charge_e": 2.72}, "O": {"coordination": 3.3, "bond_A": 2.127, "bader_charge_e": -1.37}}, "mean_anion_shifts_from_fluorite_A": {"tetragonal_along_a": 0.334, "polar_along_c": 0.501, "antipolar_along_c": 0.503}}, "gap_eV": {"r²SCAN+rVV10": 4.06, "HSE06": 5.22}}}, "changes": {"from": "HfO2, stress-free", "the barrier to uniform reversal by the tetragonal structure, in meV per formula unit": {"r²SCAN+rVV10": -27.7, "r²SCAN": -28.6, "PBEsol": -26.6, "LDA": -24.9, "HSE06": -28.8, "methods_agree_on_the_sign": "yes"}, "the barrier to uniform reversal with the layers changing roles, in meV per formula unit": "Not compared, as the two cases' bands pass by different structures halfway.", "the barrier to uniform reversal across the cation planes, in meV per formula unit": {"r²SCAN+rVV10": -12.8, "r²SCAN": -17.8, "PBEsol": -16.3, "LDA": -12.5, "HSE06": -21.4, "methods_agree_on_the_sign": "yes"}, "the barrier on the lowest free path found, in meV per formula unit": {"r²SCAN+rVV10": -34.3, "r²SCAN": -33.9, "PBEsol": -32.0, "LDA": -33.2, "methods_agree_on_the_sign": "yes"}, "the polarisation that reverses by the tetragonal structure, in μC/cm²": {"r²SCAN+rVV10": -9.3, "r²SCAN": -8.9, "PBEsol": -9.3, "LDA": -9.8, "methods_agree_on_the_sign": "yes"}, "the polarisation that reverses across the cation planes, in μC/cm²": {"r²SCAN+rVV10": -3.4, "r²SCAN": -3.7, "PBEsol": -3.2, "LDA": -3.0, "methods_agree_on_the_sign": "yes"}}, "r²SCAN+rVV10_structure_at_the_top_by_the_tetragonal_structure": {"cell_A": [[10.413, 0.0, 0.0], [0.0, 10.139, 0.0], [0.0, 0.0, 10.174]], "fractional_positions": {"Ca": "0.9870 0.0085 0.0295; 0.2528 0.5062 0.2784", "Hf": "0.9936 0.0072 0.5362; 0.0183 0.2426 0.2748; 0.0031 0.2579 0.7786; 0.9842 0.5178 0.0325; 0.9893 0.5002 0.5212; 0.0137 0.7496 0.2806; 0.0240 0.7267 0.7690; 0.2511 0.0014 0.2703; 0.2613 0.0050 0.7744; 0.2250 0.2360 0.0095; 0.2392 0.2485 0.5290; 0.2718 0.5119 0.7861; 0.2320 0.7460 0.0323; 0.2388 0.7395 0.5271; 0.4846 0.0108 0.0300; 0.4792 0.0057 0.5207; 0.5063 0.2413 0.2840; 0.5023 0.2559 0.7810; 0.5099 0.5213 0.0186; 0.4865 0.5141 0.5219; 0.5104 0.7398 0.2772; 0.5202 0.7561 0.7739; 0.7607 0.0090 0.2814; 0.7423 0.0248 0.7688; 0.7316 0.2444 0.0359; 0.7430 0.2438 0.5190; 0.7610 0.5072 0.2804; 0.7449 0.4965 0.7556; 0.7420 0.7537 0.0358; 0.7569 0.7622 0.5289", "O": "0.1385 0.1239 0.1490; 0.1030 0.0973 0.3914; 0.1439 0.1056 0.6422; 0.1107 0.1225 0.8897; 0.0953 0.3652 0.1137; 0.1606 0.3418 0.3777; 0.0739 0.3447 0.6137; 0.1660 0.3558 0.8559; 0.1262 0.6225 0.1463; 0.1042 0.6199 0.4100; 0.1444 0.6042 0.6551; 0.1264 0.6064 0.9020; 0.0970 0.8619 0.1412; 0.1764 0.8498 0.3728; 0.0852 0.8467 0.6174; 0.1549 0.8577 0.8705; 0.3816 0.1577 0.1458; 0.3534 0.1335 0.4017; 0.3926 0.1381 0.6527; 0.3558 0.1366 0.8969; 0.4199 0.3878 0.3793; 0.3358 0.3941 0.6291; 0.4040 0.3936 0.8996; 0.3911 0.6271 0.1416; 0.3712 0.6509 0.4059; 0.3956 0.6402 0.6547; 0.3749 0.6499 0.8983; 0.3284 0.9075 0.1029; 0.4235 0.9064 0.3509; 0.3341 0.8946 0.6130; 0.4270 0.9075 0.8576; 0.6307 0.1077 0.1536; 0.6108 0.1097 0.4052; 0.6356 0.1423 0.6532; 0.5994 0.1253 0.9015; 0.5617 0.3579 0.1252; 0.6717 0.3456 0.3651; 0.5893 0.3896 0.6456; 0.6595 0.3670 0.8833; 0.6430 0.6145 0.1468; 0.6098 0.6007 0.3901; 0.6462 0.6373 0.6413; 0.6260 0.6239 0.8916; 0.5733 0.8509 0.1154; 0.6661 0.8499 0.3738; 0.5974 0.8850 0.6322; 0.6866 0.8709 0.8809; 0.8720 0.1540 0.1632; 0.8624 0.1306 0.4099; 0.8888 0.1362 0.6541; 0.8475 0.1421 0.8976; 0.8249 0.4068 0.1080; 0.9179 0.3961 0.3613; 0.8317 0.3909 0.6126; 0.9150 0.4201 0.8598; 0.8855 0.6386 0.1631; 0.8547 0.6308 0.4110; 0.8939 0.6259 0.6558; 0.8912 0.6889 0.9155; 0.8313 0.8933 0.1364; 0.9095 0.8844 0.3942; 0.8491 0.8902 0.6565"}}, "notes_on_the_results": {"doubts": ["In LDA the band with the layers changing roles turns sharply at its highest image, which thus wasn't climbing when the band ended. So that barrier is only that image's height, and may be no saddle's."]}, "run_times": ["tighter r²SCAN+rVV10 relaxations of the phases in our DFT code, 13 runs (94 atoms): 89 to 496 s each on 8 vCPUs (Intel Xeon).", "one route's r²SCAN+rVV10 relaxations and elastic bands in our DFT code, with starts and steps from PET-MAD, 4 runs (94 atoms): 902 to 3,676 s each on 4 vCPUs (AMD EPYC).", "one route's r²SCAN+rVV10 relaxations and elastic bands in our DFT code, with starts and steps from PET-MAD (94 atoms): 1,616 s on 8 vCPUs (AMD EPYC).", "a search for paths with PET-MAD, and its r²SCAN+rVV10 saddles in our DFT code, 2 runs (94 atoms): 1,503 to 2,056 s each on 16 vCPUs (AMD EPYC).", "r²SCAN+rVV10 single points in our DFT code, with a search for lower electronic states and Bader charges (94 atoms): 951 s on 16 vCPUs (AMD EPYC).", "the phases, bands and saddle relaxed again in r²SCAN, in our DFT code, with steps from PET-MAD (94 atoms): 2,518 s on 8 vCPUs (AMD EPYC).", "tighter r²SCAN relaxations of the phases in our DFT code (94 atoms): 327 s on 8 vCPUs (Intel Xeon).", "r²SCAN single points in our DFT code, with a search for lower electronic states (94 atoms): 389 s on 16 vCPUs (AMD EPYC).", "the phases, bands and saddle relaxed again in PBEsol, in our DFT code, with steps from PET-MAD (94 atoms): 2,299 s on 8 vCPUs (AMD EPYC).", "tighter PBEsol relaxations of the phases in our DFT code (94 atoms): 268 s on 8 vCPUs (Intel Xeon).", "PBEsol single points in our DFT code, with a search for lower electronic states (94 atoms): 129 s on 16 vCPUs (AMD EPYC).", "the phases, bands and saddle relaxed again in LDA, in our DFT code, with steps from PET-MAD (94 atoms): 2,108 s on 8 vCPUs (AMD EPYC).", "tighter LDA relaxations of the phases in our DFT code (94 atoms): 131 s on 8 vCPUs (AMD EPYC).", "LDA single points in our DFT code, with a search for lower electronic states (94 atoms): 101 s on 16 vCPUs (AMD EPYC).", "HSE06 single points in our DFT code, with a search for lower electronic states (94 atoms): 75 s on one H200.", "r²SCAN+rVV10 single points in our DFT code, with a search for lower electronic states and Berry phases (94 atoms): 1,297 s on 16 vCPUs (AMD EPYC).", "r²SCAN single points in our DFT code, with a search for lower electronic states and Berry phases (94 atoms): 1,346 s on 16 vCPUs (AMD EPYC).", "PBEsol single points in our DFT code, with a search for lower electronic states and Berry phases (94 atoms): 353 s on 16 vCPUs (AMD EPYC).", "LDA single points in our DFT code, with a search for lower electronic states and Berry phases (94 atoms): 366 s on 16 vCPUs (AMD EPYC).", "r²SCAN+rVV10 single points in our DFT code, with a search for lower electronic states (94 atoms): 267 s on 8 vCPUs (AMD EPYC).", "r²SCAN+rVV10 single points in our DFT code, with a search for lower electronic states (94 atoms): 662 s on 16 vCPUs (Intel Xeon)."]}